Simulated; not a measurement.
{"formula": "BaCaNiF7", "space_group": "P2_1/c", "property": "orbital make-up of the electronic states", "method": {"name": "r²SCAN+U (U = 2.4 eV on Ni), with Löwdin's projections of the states", "program": "our DFT code", "known_error": "In our tests on eleven compounds of Cr to Ni, VASP's U, which acts on other orbitals than our DFT code's, gave the d states 1 to 9 points more of the valence edge, in one made the lowest empty state another band's, and moved the d states' centre up by up to 0.4 eV and the anion's p down by up to 0.6 in the five where those were compared, while another choice of orbitals often changes a share by 10 to 60% of itself."}, "notes": ["Our DFT code projects the states on free atoms' orbitals, made orthogonal by Löwdin's method, and our own script averages over energy, so counts and shares are approximate.", "A shell's centre is the mean energy of the middle 80% of its filled states, over all its element's atoms, and its marks are the means around their 10% and 90% points. Its count includes its share of the bonds, so a formally empty shell has one too.", "What a shell has below the lowest energy that is counted, as in the 2s bands of N, O and F, is left out, so its count can be short.", "Energies are from the valence-band top, and states are counted down to −12 eV, or −17 for Ba 5p. A shell may have gaps between its marks, so its centre is a mean and needn't be a level. Weight in a distant band can pull a mark far out, and the centre too.", "The U lowers the filled states of the shell that it acts on and raises the empty ones, so these figures depend on its size.", "The shares of the highest filled and the lowest empty state are means over any states that are degenerate with them. Those within 0.3 eV can differ, since a flatter band nearby can outweigh that state.", "The rest of the states lies in shells that aren't named, such as most elements' outer s, or in no orbital, as between the atoms. Most metals' empty p shells aren't projected on, so their neighbours' counts and shares take in part of that weight.", "The empty d shells of Ba and Ca are projected on for the shares, and not for the counts.", "The d shells of Ba and Ca are wide enough to take in part of the neighbours' states, so their weight in the filled states can be too high.", "These states are calculated without spin–orbit coupling, which would split Ba 5p.", "The remaining notes are on the crystal's structure and ground state.", "In our tests on five chlorides and bromides, the gap in r²SCAN with a U was up to 1.5 eV too narrow. We have tested no fluoride, whose gap may be several eV too narrow.", "r²SCAN+U can choose the wrong magnetic order, or give one to a crystal that really has none."], "caution": "The crystal's structure or ground state is in some doubt; see the notes after the results.", "structure": {"cell": {"a": 5.498, "b": 10.88, "c": 9.361, "beta": 92.04}, "sites": [["Ba", "4e", 0.2308, 0.1548, 0.4758], ["Ca", "4e", 0.2253, 0.5741, 0.3648], ["Ni", "4e", 0.3043, 0.6539, 0.7025], ["F", "4e", 0.03, 0.7346, 0.773], ["F", "4e", 0.116, 0.5241, 0.1437], ["F", "4e", 0.1467, -0.0152, 0.1104], ["F", "4e", 0.2228, 0.7369, 0.5291], ["F", "4e", 0.4151, 0.1084, 0.9022], ["F", "4e", 0.3975, 0.5592, 0.858], ["F", "4e", 0.5037, 0.7093, 0.2772]], "relaxed_in": "r²SCAN+U (U = 2.4 eV on Ni)", "starting_structure": "a calculated one from the Materials Project"}, "values": {"filled_shells": {"Ba 5p": {"electrons_per_atom": 6.0, "centre_eV": -8.57, "lower_mark_eV": -8.7, "upper_mark_eV": -7.5}, "Ni 3d": {"electrons_per_atom": 7.7, "centre_eV": -4.21, "lower_mark_eV": -6.4, "upper_mark_eV": -0.9}, "F 2p": {"electrons_per_atom": 5.7, "centre_eV": -1.67, "lower_mark_eV": -3.6, "upper_mark_eV": -0.3}}, "shares_within_0.3_eV_of_the_valence_band_top_percent": {"F 2p": 91, "Ni 3d": 6, "Ba 5d": 1, "Ca 3d": 1, "the rest": 2}, "shares_within_0.3_eV_of_the_conduction_band_bottom_percent": {"Ni 3d": 83, "F 2p": 16, "the rest": 1}, "shares_of_the_highest_filled_state_percent": {"F 2p": 96, "Ni 3d": 3, "the rest": 1}, "shares_of_the_lowest_empty_state_percent": {"Ni 3d": 84, "F 2p": 15, "the rest": 1}}, "ground_state": {"method": "r²SCAN+U", "program": "our DFT code", "energy_above_hull_meV_per_atom": 58, "magnetic_order": "antiferromagnetic", "kind_of_order_is_decided_in_this_method": false}, "notes_on_the_results": {"notes": ["The highest energy at which Ba 5p holds most of the states is −8.43 eV, and the next band begins 1.95 eV above that.", "The remaining notes are on the crystal's structure and ground state.", "The crystal's relaxation moved far from the starting structure.", "Started from a learned potential's guess instead, DFT relaxes the crystal into another form, with space group P2_1/c and 13.86 Å³ per atom, which is 19 meV per atom lower, and which the energy above the hull doesn't count.", "The magnetic order is undecided, since the lowest states are too close to rank with confidence.", "The electrons with a U may settle in several states, and this is the lowest that a search found in this cell."]}, "run_times": {"this_property": ["Our DFT code, r²SCAN+U single point with density of states, 2 runs (40 atoms, 45 k-points, 300-point k-mesh for the density of states, spin-polarised): 15 to 19 min each on 16 vCPUs (Intel Xeon).", "Of these, the runs added for the analysis of the shells (methods run: r²SCAN+U) used 4.1 vCPU-hours.", "Of these, the runs added for the analysis of the band edges (methods run: r²SCAN+U) used 5.0 vCPU-hours.", "A calculation may also rest on runs that weren't added for it."]}}